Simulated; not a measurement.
{"formula": "MgNb4O10", "space_group": "P1", "property": "lattice thermal conductivity", "of": {"temperature_K": 300}, "method": {"name": "the phonons' Boltzmann equation with three-phonon, four-phonon and isotope scattering, and wave-like tunnelling between branches, on forces from r²SCAN", "program": "The DFT code, phono3py 4.13 and FourPhonon 1.3, with our own scripts for the force constants", "known_error": "In our test of r²SCAN near 300 K on 44 crystals that are bonded in three dimensions, it lay typically 13% above single crystals' measured values and 50% above polycrystals', and one in ten was off by a factor of 2."}, "notes": ["The crystal is taken as perfectly ordered, and any mixing of its elements on one kind of site, as in a solid solution, would usually lower the conductivity, and greatly if their masses differ widely.", "The conductivity is a mean over directions, for the perfect lattice as it is at 0 K, whether or not that survives to this temperature.", "The force constants were fitted to the forces in 296 randomly displaced supercells, with Born charges found by perturbation theory with r²SCAN.", "The strongest bonds set the cubic forces' share, which says little of a loosely held atom.", "The carriers' medians are weighted by the heat that each mode carries, and that of the free path needn't be the product of the other two. These medians follow whichever modes still carry the heat, so more scattering can raise them.", "Branches are counted from the lowest at each wavevector.", "The phonons' mesh has 567 wavevectors, and a listed mode's share of the heat is that of all its equivalent wavevectors together. The modes nearest Γ also stand for the longer waves that the mesh misses, so their shares, and those of the lowest frequencies, depend on the mesh.", "Tunnelling between branches is in the conductivity, and is left out of the shares of the heat and of the medians.", "An element's sites are numbered in the order in which the structure lists them.", "Wavevectors q are in the reciprocal axes of the conventional cell."], "caution": "The crystal's structure or ground state is in some doubt; see the notes after the results.", "structure": {"cell": {"a": 5.039, "b": 5.611, "c": 6.912, "alpha": 76.69, "beta": 69.39, "gamma": 89.98}, "sites": [["Mg", "1a", 0, 0, 0], ["Nb", "1a", 0.1622, 0.4451, 0.622], ["Nb", "1a", 0.3569, 0.8457, 0.2815], ["Nb", "1a", 0.6344, 0.9206, 0.6842], ["Nb", "1a", 0.8945, 0.3805, 0.2152], ["O", "1a", 0.0092, 0.7988, 0.5482], ["O", "1a", 0.1009, 0.6856, 0.152], ["O", "1a", 0.1836, 0.1492, 0.1722], ["O", "1a", 0.3173, 0.1258, 0.7225], ["O", "1a", 0.4191, 0.6434, 0.7139], ["O", "1a", 0.5061, 0.4953, 0.3418], ["O", "1a", 0.6364, 0.0183, 0.3372], ["O", "1a", 0.6566, 0.893, 0.9549], ["O", "1a", 0.8968, 0.2857, 0.5336], ["O", "1a", 0.8963, 0.3755, 0.9439]], "relaxed_in": "r²SCAN", "starting_structure": "a calculated one from the Materials Project"}, "values": {"conductivity_W_per_m_K": 6.0, "conductivity_by_axis_W_per_m_K": {"a": 6.3, "b": 6.6, "c": 5.3}, "principal_conductivities_W_per_m_K": [5.1, 5.7, 7.4], "isotopically_pure_conductivity_W_per_m_K": 6.0, "conductivity_in_100_nm_grains_W_per_m_K": 3.9, "conductivity_by_axis_within_one_100_nm_grain_W_per_m_K": {"a": 4.1, "b": 4.3, "c": 3.5}, "frequency_below_which_heat_is_carried_in_100_nm_grains_cm-1": {"50%": 84, "90%": 241}, "percent_of_heat_by_the_lowest_three_branches_in_100_nm_grains": 77, "lattice_thermal_diffusivity_mm2_per_s": 2.3, "isochoric_heat_capacity_MJ_per_m3_K": 2.63, "heat_carriers": {"median_free_path_nm": 47, "median_speed_km_per_s": 3.6, "median_lifetime_ps": 11, "percent_of_heat_capacity_that_carries_half_the_heat": 0.54}, "frequency_below_which_heat_is_carried_cm-1": {"50%": 67, "90%": 178}, "percent_of_heat_by_frequency_cm-1": {"0 to 50": 29, "50 to 100": 47, "100 to 150": 12, "150 to 200": 4, "200 to 250": 2, "250 to 300": 2, "over 300": 4}, "percent_of_heat_by_branch": {"1": 26, "2": 33, "3": 26, "4": 2, "5": 1, "6": 1, "7 to 45": 11}, "modes_that_carry_the_most_heat": [{"branch": 3, "at": "q = (0, 1/9, 0)", "equivalent_wavevectors": 2, "frequency_cm-1": 48, "speed_km_per_s": 6.8, "lifetime_ps": 29, "percent_of_heat": 3.2}, {"branch": 3, "at": "q = (1/9, 0, 0)", "equivalent_wavevectors": 2, "frequency_cm-1": 56, "speed_km_per_s": 6.8, "lifetime_ps": 25, "percent_of_heat": 3.2}, {"branch": 1, "at": "q = (0, 1/9, 0)", "equivalent_wavevectors": 2, "frequency_cm-1": 25, "speed_km_per_s": 3.8, "lifetime_ps": 69, "percent_of_heat": 2.4}, {"branch": 2, "at": "q = (0, 0, 1/7)", "equivalent_wavevectors": 2, "frequency_cm-1": 30, "speed_km_per_s": 3.8, "lifetime_ps": 62, "percent_of_heat": 2.3}, {"branch": 3, "at": "q = (0, 1/9, 1/7)", "equivalent_wavevectors": 2, "frequency_cm-1": 63, "speed_km_per_s": 6.9, "lifetime_ps": 19, "percent_of_heat": 2.2}, {"branch": 3, "at": "q = (1/9, 0, 1/7)", "equivalent_wavevectors": 2, "frequency_cm-1": 60, "speed_km_per_s": 6.7, "lifetime_ps": 17, "percent_of_heat": 2.2}, {"branch": 1, "at": "q = (0, 0, 1/7)", "equivalent_wavevectors": 2, "frequency_cm-1": 28, "speed_km_per_s": 3.6, "lifetime_ps": 58, "percent_of_heat": 2.0}, {"branch": 1, "at": "q = (1/9, −1/9, 0)", "equivalent_wavevectors": 2, "frequency_cm-1": 34, "speed_km_per_s": 3.3, "lifetime_ps": 68, "percent_of_heat": 1.8}], "heat_capacity_weighted_anharmonic_linewidth_percent_of_frequency": 1.7, "cubic_forces_at_classical_thermal_displacements_percent_of_harmonic": 15, "four_phonon_percent_of_heat_carrying_phonons_scattering": 4, "tunnelling_percent_of_conductivity": 7}, "ground_state": {"method": "r²SCAN", "program": "dft", "energy_above_hull_meV_per_atom": 73, "magnetic_order": "none"}, "notes_on_the_results": {"notes": ["The direction of the lowest principal value lies 13° from the normal to a and b.", "The conductivity would be 4% higher without four-phonon scattering, and unchanged in the relaxation-time approximation.", "Our own correction for the longest sound waves, which phono3py's mesh samples poorly, gives 16% of the conductivity.", "The grains' walls are taken to scatter every phonon. The conductivity in grains includes 0.40 W/(m K) of tunnelling, which was calculated again with the walls' scattering added to the modes' widths. The values by axis within one grain include tunnelling.", "Tunnelling isn't calculated again for the mean values without four-phonon scattering and with one isotope of each element, but is held at 0.40 W/(m K).", "By the fitted force constants, the lowest optical mode at Γ is 134 cm⁻¹, with 82% of its kinetic energy on Nb (26% on Nb3 and 23% on Nb1) and 15% on O; and the lowest mode of the waves that double the cell, at q = (0, 0, 1/2), is 74 cm⁻¹, with 73% of its kinetic energy on Nb (22% on Nb4 and 20% on Nb1) and 23% on O. A mode can be low because its atoms are heavy, so these shares needn't show which atom is held most loosely.", "A separate calculation of its harmonic spectrum, by frozen waves, found no imaginary mode at its own wavevectors.", "The remaining notes are on the crystal's structure and ground state.", "Learned potentials relaxed some other structures of this formula and put them higher, and DFT didn't calculate them, so one may still be lower.", "At its size, the gap in r²SCAN is typically 20 to 40% too narrow, by our tests, and can be under half the real one."]}, "run_times": {"this_property": ["Drawing of randomly displaced supercells: 7 s on 4 vCPUs (Intel Xeon).", "r²SCAN single point, 300 runs: from 4 s (45 atoms, 12 k-points) to 39 s (75 atoms, 12 k-points) on 16 vCPUs, summing to 65 min.", "r²SCAN DFPT permittivity and Born charges with their ground state (15 atoms, 240 k-points, further k-points of its own for the field's response): 2.7 min on 16 vCPUs (Intel Xeon).", "phono3py and FourPhonon, phonon Boltzmann transport with three-phonon scattering and randomly sampled four-phonon processes, after a fit of force constants to given forces (15 atoms, 567 three-phonon q-points): 27 min on 32 vCPUs (Intel Xeon).", "Together these used 32 vCPU-hours."]}}